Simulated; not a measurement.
{"formula": "TiTaSi2Sb2", "space_group": "P4mm", "property": "Bader charges", "method": {"name": "r²SCAN, with Bader's analysis of the density", "program": "our DFT code", "known_error": "In our tests on over 100 crystals, our DFT code's and VASP's mean charges of an element differed by 0.01 e in the median, and by about 0.3 e at most, in perchlorates, where our DFT code's match a calculation with all the electrons."}, "notes": ["Sites are numbered by element in the order of the structure's list, and are given only where an element's atoms differ by 0.05 e or more.", "A Bader charge is not an oxidation state: in a salt it's usually smaller, and in an alloy it also counts how the atoms share the space.", "Our own script averages the atoms' charges, and gives any maximum of the density on a bond between two like atoms of a non-metal or metalloid to those atoms.", "Electrons between the atoms, as in an electride, count as an atom's unless the density has a maximum there.", "The values leave out spin–orbit coupling."], "structure": {"cell": {"a": 3.63, "c": 8.2}, "sites": [["Ti", "1a", 0, 0, 0], ["Ta", "1b", 0.5, 0.5, 0.4784], ["Si", "2c", 0.5, 0, 0.2382], ["Sb", "1a", 0, 0, 0.6297], ["Sb", "1b", 0.5, 0.5, 0.8626]], "relaxed_in": "r²SCAN", "starting_structure": "a calculated one from the Open Quantum Materials Database"}, "values": {"mean_charges_e": {"Ti": 1.26, "Ta": 1.0, "Si": -0.52, "Sb": -0.61}, "charges_of_unlike_sites_e": {"Sb1": -0.57, "Sb2": -0.64}, "mean_basin_volumes_Å3": {"Ti": 10.5, "Ta": 15.2, "Si": 17.0, "Sb": 24.2}}, "ground_state": {"method": "r²SCAN", "program": "our DFT code", "energy_above_hull_meV_per_atom": 46, "magnetic_order": "none"}, "run_times": {"this_property": ["Our DFT code, r²SCAN single point with Bader charges (6 atoms, 784 k-points): 19 s on 4 vCPUs (AMD EPYC)."]}}